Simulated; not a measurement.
{"formula": "C22H22Ag2N8O6S2", "space_group": "P-1", "property": "Bader charges", "method": {"name": "r²SCAN+rVV10, with Bader's analysis of the density", "program": "our DFT code", "known_error": "In our tests on over 100 crystals, our DFT code's and VASP's mean charges of an element differed by 0.01 e in the median, and by about 0.3 e at most, in perchlorates, where our DFT code's match a calculation with all the electrons."}, "notes": ["Sites are numbered by element in the order of the structure's list, and are given only where an element's atoms differ by 0.05 e or more.", "A Bader charge is not an oxidation state: in a salt it's usually smaller, and in an alloy it also counts how the atoms share the space.", "Our own script averages the atoms' charges, and gives any maximum of the density on a bond between two like atoms of a non-metal or metalloid to those atoms.", "The remaining notes are on the crystal's structure and ground state.", "r²SCAN+rVV10 puts Cu's and Ag's filled d levels too high, so such a compound's gap is typically 0.6 to 1.1 eV too narrow, and can close."], "structure": {"cell": {"a": 8.431, "b": 8.784, "c": 10.114, "alpha": 63.76, "beta": 77.18, "gamma": 67.69}, "sites": [["Ag", "2i", 0.2237, 0.4576, 0.2207], ["C", "2i", 0.0171, 0.9684, 0.4422], ["C", "2i", 0.1048, 0.092, 0.5798], ["C", "2i", 0.1422, 0.4817, 0.6114], ["C", "2i", 0.1479, 0.2983, 0.8419], ["C", "2i", 0.174, 0.9701, 0.3537], ["C", "2i", 0.2546, 0.0903, 0.4923], ["C", "2i", 0.2295, 0.696, 0.8472], ["C", "2i", 0.2894, 0.0288, 0.379], ["C", "2i", 0.3077, 0.3705, 0.6346], ["C", "2i", 0.3855, 0.6101, 0.7952], ["C", "2i", 0.4325, 0.7583, 0.8979], ["O", "2i", 0.0859, 0.9536, 0.1274], ["O", "2i", 0.2987, 0.6924, 0.2871], ["O", "2i", 0.3706, 0.963, 0.1184], ["N", "2i", 0.0431, 0.4354, 0.7419], ["N", "2i", 0.2622, 0.7892, 0.9111], ["N", "2i", 0.3082, 0.2554, 0.7806], ["N", "2i", 0.4887, 0.3497, 0.1727], ["H", "2i", 0.0793, 0.1388, 0.6674], ["H", "2i", 0.0899, 0.5897, 0.511], ["H", "2i", 0.1125, 0.2249, 0.9553], ["H", "2i", 0.1012, 0.702, 0.841], ["H", "2i", 0.173, 0.8684, 0.9604], ["H", "2i", 0.347, 0.1368, 0.51], ["H", "2i", 0.4073, 0.0294, 0.3099], ["H", "2i", 0.4164, 0.1621, 0.8346], ["H", "2i", 0.4231, 0.3662, 0.5625], ["H", "2i", 0.417, 0.5229, 0.7383], ["H", "2i", 0.4931, 0.8145, 0.9402], ["S", "2i", 0.236, 0.8873, 0.2114]], "relaxed_in": "r²SCAN+rVV10", "starting_structure": "a measured one from the Crystallography Open Database"}, "values": {"mean_charges_e": {"Ag": 0.59, "C": 0.31, "O": -1.41, "N": -1.33, "H": 0.19, "S": 3.4}, "charges_of_unlike_sites_e": {"C1": 0.01, "C2": -0.03, "C3": 0.43, "C4": 1.08, "C5": -0.2, "C6": -0.03, "C7": 0.37, "C8": -0.03, "C9": 0.37, "C10": 0.43, "C11": 1.07, "N1": -1.29, "N2": -1.36, "N3": -1.37, "N4": -1.29, "H1": 0.1, "H2": 0.12, "H3": 0.15, "H4": 0.11, "H5": 0.53, "H6": 0.06, "H7": 0.08, "H8": 0.54, "H9": 0.12, "H10": 0.12, "H11": 0.16}, "mean_basin_volumes_Å3": {"Ag": 25.3, "C": 10.5, "O": 16.1, "N": 13.7, "H": 5.2, "S": 5.0}}, "ground_state": {"method": "r²SCAN+rVV10", "program": "our DFT code", "energy_above_hull_meV_per_atom": 224, "magnetic_order": "none"}, "notes_on_the_results": {"notes": ["The remaining notes are on the crystal's structure and ground state.", "Its volume ends 7% smaller than in the measured structure from which it began. The calculation leaves out thermal and zero-point expansion."]}, "run_times": {"this_property": ["Our DFT code, r²SCAN+rVV10 single point with Bader charges (62 atoms, 80 k-points): 34 s on 16 vCPUs (AMD EPYC)."]}}